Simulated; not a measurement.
{"formula": "Sc4AuAl3", "space_group": "P4/mmm", "property": "electric field gradients and quadrupole couplings", "method": {"name": "r²SCAN", "program": "dft", "known_error": "These runs use's own PAW data, which differ from the ground state's."}, "notes": ["The gradients are for atoms at rest. Vzz is the tensor's principal value of largest size. A coupling is the size of eQVzz/h, for the isotope's tabulated quadrupole moment Q (Stone, IAEA, INDC(NDS)-0833, 2021). A site's number counts its element's sites in the structure's order.", "Spin–orbit coupling is left out, which can move the gradients at and beside Au. In our tests it moved some heavy elements' by next to nothing, and Bi's in Bi₂Se₃ by over half."], "caution": "Some of these results are doubtful; see the notes after them.", "structure": {"cell": {"a": 3.408, "c": 13.308}, "sites": [["Sc", "2g", 0, 0, 0.1232], ["Sc", "2g", 0, 0, 0.3757], ["Au", "1c", 0.5, 0.5, 0], ["Al", "1d", 0.5, 0.5, 0.5], ["Al", "2h", 0.5, 0.5, 0.2519]], "relaxed_in": "r²SCAN", "starting_structure": "a calculated one from the Alexandria database"}, "values": {"sites": {"Sc1": {"Vzz_1e21_V_per_m2": 0.32, "asymmetry": 0.0, "isotope": "45Sc", "quadrupole_coupling_size_MHz": 1.71, "highest_NQR_line_MHz": 0.367}, "Sc2": {"Vzz_1e21_V_per_m2": 0.01}, "Au": {"Vzz_1e21_V_per_m2": -5.1, "asymmetry": 0.0, "Vzz_axis": "along c", "isotope": "197Au", "quadrupole_coupling_size_MHz": 67.5, "highest_NQR_line_MHz": 33.7}, "Al1": {"Vzz_1e21_V_per_m2": 0.19, "asymmetry": 0.0, "isotope": "27Al", "quadrupole_coupling_size_MHz": 0.664, "highest_NQR_line_MHz": 0.199}, "Al2": {"Vzz_1e21_V_per_m2": -0.01}}}, "ground_state": {"method": "r²SCAN", "program": "dft", "energy_above_hull_meV_per_atom": 30, "magnetic_order": "none"}, "notes_on_the_results": {"notes": ["By Löwdin's projections in the DFT code, Au's d orbitals hold 9.57 electrons, and dxy + dx²−y² − (dxz + dyz)/2 − dz² is +0.01, with z along the axis of Vzz. These counts move charge from anions to cations, so they compare only between sites with like neighbours, and to about 0.03 electron. A positive imbalance makes Vzz more positive, but uneven p orbitals, which aren't counted, often outweigh it.", "The gradient at Au is less sure than the known error says. Those of linear gold(I) were 11 to 38% too small, and those of square-planar gold(III) up to 1.9 mm/s off, most of all where the measured one is near zero.", "At Sc1, Sc2, Al1 and Al2, a coarser mesh of k-points may change the gradient by up to a quarter, or by 0.04 × 10²¹ V/m² where it is small.", "At Sc2 the asymmetry comes out as 0.00, and 45Sc's coupling and highest NQR line as 0.065 and 0.014 MHz. Only Vzz is given as a value, and it shows only that the gradient is near zero, since in a metal so small a one may be mostly the k-mesh's noise.", "At Al2 the asymmetry comes out as 0.00, and 27Al's coupling and highest NQR line as 0.048 and 0.015 MHz. Only Vzz is given as a value, and it shows only that the gradient is near zero, since in a metal so small a one may be mostly the k-mesh's noise."]}, "run_times": {"this_property": ["r²SCAN single point with electric field gradients (8 atoms, 2,592 k-points): 2.0 min on 4 vCPUs (Intel Xeon).", "r²SCAN single point with electric field gradients on a coarser k-mesh as a check (8 atoms, 1,176 k-points): 17 s on 4 vCPUs (Intel Xeon).", "r²SCAN single point (8 atoms, 600 k-points): 12 s on 4 vCPUs (AMD EPYC).", "Together these used 9.9 vCPU-minutes."]}}